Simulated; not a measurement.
{"formula": "Rb2CaZrSe4", "space_group": "P2/m", "property": "spin–orbit splittings at the band edges", "method": {"name": "r²SCAN with spin–orbit coupling", "program": "dft", "known_error": "In our tests on 11 semiconductors with no atom heavier than tellurium, r²SCAN's split-off energies were typically 5% under the measured ones (in Carrier and Wei, arXiv:cond-mat/0403409), while its gaps are usually too narrow, and its spin splittings have had only one test against measurement (Sakano et al., arXiv:1205.3005)."}, "notes": ["The bands, and so the gap, were made self-consistent with spin–orbit coupling, with no atom moved.", "The crystal has an inversion, which with time reversal keeps every level twofold, so no band's spins are split."], "caution": "Some of these results are doubtful; see the notes after them.", "values": {"r²SCAN_gap_without_the_coupling_eV": 1.09, "r²SCAN_gap_with_the_coupling_eV": 1.03, "valence_top_at": "Γ", "conduction_bottom_at": "Γ", "valence_spin_splitting_meV": 0, "valence_spin_splitting_coefficient_α_eV_Å": 0, "conduction_spin_splitting_meV": 0, "conduction_spin_splitting_coefficient_α_eV_Å": 0}, "structure": {"cell": {"a": 7.222, "b": 4.104, "c": 8.181, "beta": 106.45}, "sites": [["Rb", "1a", 0, 0, 0], ["Rb", "1e", 0.5, 0.5, 0], ["Ca", "1f", 0, 0.5, 0.5], ["Zr", "1g", 0.5, 0, 0.5], ["Se", "2m", 0.2562, 0, 0.6946], ["Se", "2n", 0.2876, 0.5, 0.3083]], "relaxed_in": "r²SCAN+rVV10", "starting_structure": "a calculated one from the Alexandria database"}, "ground_state": {"method": "r²SCAN+rVV10", "program": "dft", "energy_above_hull_meV_per_atom": 17, "magnetic_order": "none"}, "notes_on_the_results": {"notes": ["Without the coupling, the valence edge at Γ has three levels within 506 meV. With it, the second pair of levels there lies 259 meV lower than the first, and the third 671 meV lower. The closest fit to one threefold level has a split-off energy of 387 meV. That doesn't count as a value, since levels so far apart may be unrelated, and fit by chance.", "Without the coupling, the conduction edge isn't a threefold level that lies clear of the other bands, so it gets no split-off energy.", "The remaining notes are on the crystal's structure and ground state.", "At its size, the gap in r²SCAN+rVV10 is typically 20 to 40% too narrow, by our tests, and can be under half the real one."]}, "run_times": {"this_property": ["r²SCAN single point, 2 runs (8 atoms): 8 s (36 k-points) and 23 s (168 k-points) on 4 vCPUs (Intel Xeon).", "r²SCAN single point with band energies, 2 runs (8 atoms, 36 k-points): 12 s (bands at 108 k-points) and 14 s (bands at 15 k-points) on 4 vCPUs.", "r²SCAN+SOC single point with band energies (8 atoms, 36 k-points, with a search for the band edges over many further k-points): 17 s on 16 vCPUs (Intel Xeon).", "Together these used 8.3 vCPU-minutes."]}}